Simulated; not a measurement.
{"step": "CH3CH* → CH3C* + H*", "face": "tetragonal MoSi₂(110)", "about": "Part of a network of reactions for the thermal atomic layer deposition of MoSi2 on itself. The slab was cut from the crystal at rev-vdW-DF2's lattice (a = 3.215, c = 7.867 Å), and is 6.8 Å thick, with its lowest 50% of atoms held and Mo and Si outermost. In rev-vdW-DF2 its surface energy is 8% above that of the lowest face that was tried, (112), at chemical potentials midway between those of the film's equilibria with its two neighbouring solids. In rev-vdW-DF2's tests of this slab with Cl, CO and an adatom, a finer k-mesh than the energies' moved an energy of adsorption by up to 0.005 eV (0.2%), a wider cell (where the site was the same) by 0.007 eV (0.3%), and more held layers by 0.04 eV (2.1%), where the percentages are of those energies' mean size. The film is taken to be this form of the crystal, though it may grow in another, or be amorphous.", "method": "Plane-wave PAW DFT in our DFT code. rev-vdW-DF2 made the structures and vibrations, from starts that learned potentials proposed, and r²SCAN+rVV10, optB88-vdW and RPBE are single points on those structures. optB88-vdW is close kin to rev-vdW-DF2, so their agreement shows little, and RPBE has no dispersion, so it binds large fragments too weakly. A star marks what is adsorbed. Each fragment is alone in its cell on a clean face, where a film that grows is crowded and rough. Energies are electronic, with no zero-point energy unless they say so. The slab is Mo28Si56, with its lowest 42 atoms held, in a cell of 1.25 nm² by 25 Å, with a dipole correction. Its k-mesh is 2×2 shifted for structures and 3×3 for energies, which are extrapolated from a Gaussian smearing of 0.2 eV. Each energy had a search for lower electronic states. rev-vdW-DF2's also tested for a magnet, and the other methods have spin only where it found one. Wavenumbers are with the slab held still, so by the reduced mass the stretch of a bond to one of its atoms is too low, by up to about half where that atom is much the lighter. Reactants and products are each at their lowest found, and apart, from runs that aren't among those timed here. Atoms count as bonded within 1.22 times the sum of their covalent radii plus 0.1 Å, and hollows of different stacking aren't told apart.", "search": "The learned potential PET-MAD began 18 scans and 40 guesses with the bonds half made, and refined the lowest, which it also tried at 24 other places. Another learned potential climbed from 32 copies of the lowest tops. DFT tried 2 of the lowest paths, and a lower one may exist. Moves between sites and conformers are taken to be faster than the step. One calculator jumped between all these structures, which is the likely cause of any warning on its trajectory's energy.", "known_errors": ["Against 15 barriers of small molecules on Ru, Rh, Ir and NiAl, derived from measurements (three are those of functionals that match molecular beams, one of them RPBE), the mean absolute error was 0.41 eV (46% of the mean size) in rev-vdW-DF2, 0.50 (55%) in r²SCAN+rVV10, 0.35 (39%) in optB88-vdW and 0.16 (18%) in RPBE. On average rev-vdW-DF2 put the 7 from the gas 0.56 eV (77%) too low, the 5 splittings on the surface 0.29 eV (31%) too low and the 3 recombinations 0.28 eV (22%) too high. In rev-vdW-DF2, 29 differences between them of over 0.2 eV (0.87 on average) were 58% off, and 86% had the right sign. So rev-vdW-DF2 missed our pass mark (0.2 eV and 25%, with differences under 50% off and 85% right in sign). RPBE met it. Trends between faces are barely tested. No measured case had a halogen, a precursor or a large ligand, or was on Mo or a silicide.", "A random 162 steps were searched again on PET-MAD alone, about three times as hard and from another seed. In rev-vdW-DF2 its top was over 0.1 eV lower (about 14% of a typical barrier) in 24, and that much higher in 11. Only 10 of the lower ones were converged saddles that lead to the products, and those were at most 0.5 eV lower.", "As a test of the program alone, VASP made r²SCAN+rVV10 single points on the same structures for 1099 steps of smaller fragments without spin. Its barriers differed from our DFT code's by a mean 0.004 eV (0.6% of their mean size), and by at most 0.03."], "outcome": "The top is a saddle that was converged on DFT's forces, with a negative curvature along its mode. DFT relaxations from its two sides gave the structures before and after it. Those could stop at 0.05 eV/Å, so either may be a shelf and no true minimum.", "top_above_the_reactants_eV": {"rev-vdW-DF2": 0.13, "r²SCAN+rVV10": 0.16, "optB88-vdW": 0.15, "RPBE": 0.16, "range": "0.03 eV, 20% of their mean size (0.03 eV without RPBE)"}, "reaction_energy_eV": {"rev-vdW-DF2": -0.46, "r²SCAN+rVV10": -0.45, "optB88-vdW": -0.49, "RPBE": -0.44, "range": "0.05 eV, 11% of their mean size (0.04 eV without RPBE)", "signs": "agree"}, "rates": {"about": "By transition-state theory, at kT/h over the highest in free energy of the top and the two sides, with no tunnelling, diffusion or count of equivalent paths. Where two fragments meet, a constant is per site, and is to be multiplied by both coverages. The adsorbate's atoms vibrate harmonically on a rigid slab, with imaginary modes and those under 50 cm⁻¹ raised to that, which understates the entropy of what is loosely bound.", "°C": [200, 300, 400], "forward": {"rev-vdW-DF2_zero_point_change_to_the_top_eV": -0.1, "rev-vdW-DF2_prefactor_over_the_top_at_300_°C_per_s": "8.1e+12", "log10_rate_constant_per_s": {"rev-vdW-DF2": [12.4, 12.6, 12.7], "r²SCAN+rVV10": [12.1, 12.3, 12.5], "optB88-vdW": [12.3, 12.5, 12.6], "RPBE": [12.2, 12.4, 12.5], "range": [0.3, 0.3, 0.2], "range_without_RPBE": [0.3, 0.3, 0.2]}}, "backward": {"rev-vdW-DF2_zero_point_change_to_the_top_eV": 0.02, "rev-vdW-DF2_prefactor_over_the_top_at_300_°C_per_s": "8.7e+11", "log10_rate_constant_per_s": {"rev-vdW-DF2": [5.5, 6.6, 7.4], "r²SCAN+rVV10": [5.2, 6.4, 7.2], "optB88-vdW": [5.0, 6.2, 7.0], "RPBE": [5.4, 6.5, 7.3], "range": [0.5, 0.4, 0.4], "range_without_RPBE": [0.5, 0.4, 0.4]}}}, "in_rev-vdW-DF2": {"apart": {"CH3CH*": "C to 1 Mo and 2 Si; H to 1 Mo", "CH3C*": "C to 2 Mo and 2 Si", "H*": "H to 1 Mo"}, "along_the_path": {"before": {"eV_against_the_top_on_the_structures_mesh": -0.13, "parting_C1–H2_Å": 1.21, "bonded": "C to 1 Mo and 2 Si; H to 1 Mo"}, "top": {"eV_against_the_top_on_the_structures_mesh": 0.0, "parting_C1–H2_Å": 1.56, "bonded": "C to 1 Mo and 2 Si; H to 1 Mo"}, "after": {"eV_against_the_top_on_the_structures_mesh": -0.61, "parting_C1–H2_Å": 2.96, "bonded": "C to 2 Mo and 2 Si; H to 1 Mo"}}, "at_the_top": {"bonds_to_the_slab_Å": {"C1–Si(s)": [1.9, 1.9], "C1–Mo(s)": [2.4], "H2–Mo(s)": [1.78]}, "own_bonds_Å": {"C1–C3": 1.52, "C3–H4": 1.1, "C3–H5": 1.1, "C3–H6": 1.1}, "bader_charge_e": -1.52, "bader_charges_e": {"C1": -1.43, "H2": -0.16, "C3": 0.05, "H4": -0.0, "H5": 0.01, "H6": 0.01}, "work_function_eV": {"clean": 4.45, "with_it": 4.32}, "d_band_centre_of_the_bonded_atoms_when_clean_eV": -0.11, "largest_move_of_a_slab_atom_Å": 0.11, "wavenumbers_cm-1": "805i 142 160 190 338 432 495 568 1010 1018 1077 1352 1421 1427 1754 2913 2976 2983", "structure_Å": "C1 0.00 0.00 1.29; H2 -0.30 -1.49 1.64; C3 0.07 0.34 2.77; H4 0.28 1.41 2.91; H5 -0.89 0.11 3.27; H6 0.86 -0.23 3.27; Si(s) 1.41 0.07 0.01; Si(s) -1.28 0.58 0.01; Mo(s) -0.37 -1.94 -0.08"}}, "run_times": ["a search for a fragment's poses with the learned potential PET-MAD (90 atoms): 246 s on 16 vCPUs (AMD EPYC).", "a search for a step's saddles with the learned potential PET-MAD (90 atoms): 860 s on 16 vCPUs (AMD EPYC).", "rev-vdW-DF2 search for a saddle and its ends in our DFT code, with the learned potential PET-MAD choosing the steps (90 atoms): 901 s on 16 vCPUs (AMD EPYC).", "rev-vdW-DF2 relaxation of a slab in our DFT code (84 atoms): 23 s on 16 vCPUs (AMD EPYC).", "rev-vdW-DF2 single point on a slab in our DFT code, with a search for lower electronic states, 3 runs (84 to 90 atoms): 23 to 323 s each on 16 vCPUs (AMD EPYC).", "r²SCAN+rVV10 single point on a slab in our DFT code, with a search for lower electronic states, 2 runs (84 to 90 atoms): 89 to 249 s each on 16 vCPUs (AMD EPYC, Intel Xeon).", "optB88-vdW single point on a slab in our DFT code, with a search for lower electronic states, 2 runs (84 to 90 atoms): 34 to 54 s each on 16 vCPUs (AMD EPYC).", "RPBE single point on a slab in our DFT code, with a search for lower electronic states, 2 runs (84 to 90 atoms): 37 to 39 s each on 16 vCPUs (AMD EPYC).", "searches for saddles and their ends with a learned potential, and not DFT (90 atoms): 19 s on one shared H100.", "rev-vdW-DF2 force constants of an adsorbate by finite differences in our DFT code (90 atoms): 629 s on 16 vCPUs (AMD EPYC)."]}